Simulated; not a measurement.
{"formula": "Hf2PtAl3", "space_group": "P6_3/mmc", "property": "Bader charges", "method": {"name": "r²SCAN, with Bader's analysis of the density", "program": "our DFT code", "known_error": "In our tests on over 100 crystals, our DFT code's and VASP's mean charges of an element differed by 0.01 e in the median, and by about 0.3 e at most, in perchlorates, where our DFT code's match a calculation with all the electrons."}, "notes": ["A Bader charge is not an oxidation state: in a salt it's usually smaller, and in an alloy it also counts how the atoms share the space.", "Our own script averages the atoms' charges, and gives any maximum of the density on a bond between two like atoms of a non-metal or metalloid to those atoms.", "Electrons between the atoms, as in an electride, count as an atom's unless the density has a maximum there.", "The values leave out spin–orbit coupling."], "caution": "The crystal's structure or ground state is in some doubt; see the notes after the results.", "values": {"mean_charges_e": {"Hf": 1.14, "Pt": -3.91, "Al": 0.55}, "mean_basin_volumes_Å3": {"Hf": 16.2, "Pt": 31.6, "Al": 12.2}}, "structure": {"cell": {"a": 5.272, "c": 8.36}, "sites": [["Hf", "4f", "1/3", "2/3", 0.0681], ["Pt", "2a", 0, 0, 0], ["Al", "6h", 0.8304, 0.6608, 0.25]], "relaxed_in": "r²SCAN", "starting_structure": "a calculated one from the Alexandria database"}, "ground_state": {"method": "r²SCAN", "program": "our DFT code", "energy_above_hull_meV_per_atom": 8, "magnetic_order": "antiferromagnetic"}, "notes_on_the_results": {"notes": ["The remaining notes are on the crystal's structure and ground state.", "The crystal lies 8 meV per atom above another structure of this formula, one from our own calculations in space group Ama2.", "DFT often gives a metal weak moments that the real one lacks, so this one's may not be real."]}, "run_times": {"this_property": ["Our DFT code, r²SCAN single point with Bader charges, 2 runs (24 atoms, 300 k-points, spin-polarised): 1.7 to 2.1 min each on 16 vCPUs (AMD EPYC)."]}}